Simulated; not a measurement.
{"formula": "Ca2Rh4InGe3", "space_group": "P-4m2", "property": "electric field gradients and quadrupole couplings", "method": {"name": "r²SCAN", "program": "dft", "known_error": "In our tests on 74 crystals, 83 quadrupole couplings of various elements lay typically 10% from the measured ones, and within 25% four times in five, though small ones can be far off."}, "notes": ["The gradients are for atoms at rest. Vzz is the tensor's principal value of largest size. A coupling is the size of eQVzz/h, for the isotope's tabulated quadrupole moment Q (Stone, IAEA, INDC(NDS)-0833, 2021). A site's number counts its element's sites in the structure's order.", "Spin–orbit coupling is left out, which can move the gradients at and beside In. In our tests it moved some heavy elements' by next to nothing, and Bi's in Bi₂Se₃ by over half."], "caution": "Some of these results are doubtful; see the notes after them.", "structure": {"cell": {"a": 4.216, "c": 10.43}, "sites": [["Ca", "2g", 0, 0.5, 0.2418], ["Rh", "1a", 0, 0, 0], ["Rh", "1b", 0.5, 0.5, 0], ["Rh", "2g", 0, 0.5, 0.6463], ["In", "1c", 0.5, 0.5, 0.5], ["Ge", "1d", 0, 0, 0.5], ["Ge", "2g", 0, 0.5, 0.8785]], "relaxed_in": "r²SCAN", "starting_structure": "a calculated one from the Alexandria database"}, "values": {"sites": {"Ca": {"Vzz_1e21_V_per_m2": 1.11, "asymmetry": 0.29, "isotope": "43Ca", "quadrupole_coupling_size_MHz": 1.1, "highest_NQR_line_MHz": 0.233}, "Rh1": {"Vzz_1e21_V_per_m2": 3.68, "asymmetry": 0.0}, "Rh2": {"Vzz_1e21_V_per_m2": 4.11, "asymmetry": 0.0}, "Rh3": {"Vzz_1e21_V_per_m2": -3.19, "asymmetry": 0.65}, "In": {"Vzz_1e21_V_per_m2": -5.94, "asymmetry": 0.0, "Vzz_axis": "along c", "isotope": "115In", "quadrupole_coupling_size_MHz": 111, "highest_NQR_line_MHz": 18.5}, "Ge1": {"Vzz_1e21_V_per_m2": -5.05, "asymmetry": 0.0, "isotope": "73Ge", "quadrupole_coupling_size_MHz": 23.9, "highest_NQR_line_MHz": 3.99}, "Ge2": {"Vzz_1e21_V_per_m2": -6.14, "asymmetry": 0.06, "isotope": "73Ge", "quadrupole_coupling_size_MHz": 29.1, "highest_NQR_line_MHz": 4.85}}}, "ground_state": {"method": "r²SCAN", "program": "dft", "energy_above_hull_meV_per_atom": 52, "magnetic_order": "none"}, "notes_on_the_results": {"notes": ["By Löwdin's projections, In's p orbital along the axis of Vzz holds 0.79 electrons, and the two across it 0.65 each on average. These counts move charge from anions to cations, so they compare only between sites with like neighbours, and to about 0.03 electron. In our tests an imbalance of under 0.2 electron followed the gradient poorly.", "At Ca, Rh1, Rh2, Rh3, Ge1 and Ge2, a coarser mesh of k-points may change the gradient by up to a quarter, or by 0.04 × 10²¹ V/m² where it is small."]}, "run_times": {"this_property": ["r²SCAN single point with electric field gradients (10 atoms, 2,250 k-points): 28 s on 16 vCPUs (AMD EPYC).", "r²SCAN single point with electric field gradients (10 atoms, 968 k-points): 42 s on 4 vCPUs (AMD EPYC).", "r²SCAN single point (10 atoms, 486 k-points): 46 s on 4 vCPUs (AMD EPYC).", "Together these used 13 vCPU-minutes."]}}